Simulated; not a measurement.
{"series": "recombinative desorption, as the reaction changes (crystal: Si₀.₇₅Ge₀.₂₅; face: (001)-2×1; cover of the other sites: none; site: neighbouring atoms of two dimers in one row; strain: that of growth on Si)", "what_changes": "the reaction", "about": "These values are gathered from the members' own records, and the series may have further members that aren't given here. A pair of members is compared in the methods that have both. The methods disagree on it if two put it in opposite orders, each by more than any stated margin, and it's otherwise too close to tell if one is within that margin. Signs are counted likewise. A percentage is null where the mean size is within the margin. Agreement between methods doesn't show that they're right.", "quantities": [{"quantity": "the barrier from the lowest earlier minimum on the surface to the saddle, in eV", "methods_and_checks": ["Plane-wave PAW DFT on slabs in the DFT code, with no zero-point terms. A learned potential proposed the structures, r²SCAN+rVV10 converged them, and any other method is a single point on those. This sort of step missed our check against measurements. Against 6 measured barriers to the desorption of H₂ from Si, Ge and diamond, and of HCl and HBr from Ge, with zero-point terms added and the lowest of our mechanisms for each, r²SCAN+rVV10 was off by 0.33 eV on average (15% of their mean size), and too high in 4. On the same structures the error was 0.34 eV (15%) in HSE06-D3(BJ), 0.43 eV (19%) in rev-vdW-DF2, 0.49 eV (21%) in RPBE. Of 8 differences over 0.3 eV between those cases, r²SCAN+rVV10 had the right sign in 8, and was off by 0.63 eV (39%) on average. Most of the references rest on desorption peaks with an assumed prefactor, and are uncertain by about 15%. The largest misses, on diamond, are each for one mechanism. RPBE has no dispersion term, so can put a state that dispersion binds, as it does a large adsorbed molecule, far too high. The methods' agreement is therefore also counted without it."], "members": [{"member": "Cl* + H* → HCl(g), at neighbouring atoms of two dimers in one row (Si–Cl and Si–H)", "note": "Its own record lists a doubt. Its saddle is very loose, or another motion's.", "r²SCAN+rVV10": 2.31, "HSE06-D3(BJ)": 2.2, "rev-vdW-DF2": 2.11, "RPBE": 2.08}, {"member": "H* + H* → H₂(g), at neighbouring atoms of two dimers in one row (Si–H and Si–H)", "r²SCAN+rVV10": 1.97, "HSE06-D3(BJ)": 1.9, "rev-vdW-DF2": 1.75, "RPBE": 1.76}], "agreement": {"margin": 0.03, "all methods but RPBE": {"on_each_member's_sign": {"agree": 2, "disagree": 0}, "on_each_pair's_order": {"agree": 1, "disagree": 0}}, "all methods": {"on_each_member's_sign": {"agree": 2, "disagree": 0}, "on_each_pair's_order": {"agree": 1, "disagree": 0}}, "HSE06-D3(BJ) against r²SCAN+rVV10": {"on_each_member's_sign": {"agree": 2, "disagree": 0}, "on_each_pair's_order": {"agree": 1, "disagree": 0}, "mean_difference": -0.09, "mean_absolute_difference_as_percent_of_the_mean_size": 4.2, "mean_absolute_difference_in_changes_between_members_as_percent_of_their_mean_size": 11.8}, "rev-vdW-DF2 against r²SCAN+rVV10": {"on_each_member's_sign": {"agree": 2, "disagree": 0}, "on_each_pair's_order": {"agree": 1, "disagree": 0}, "mean_difference": -0.21, "mean_absolute_difference_as_percent_of_the_mean_size": 9.8, "mean_absolute_difference_in_changes_between_members_as_percent_of_their_mean_size": 5.9}, "RPBE against r²SCAN+rVV10": {"on_each_member's_sign": {"agree": 2, "disagree": 0}, "on_each_pair's_order": {"agree": 1, "disagree": 0}, "mean_difference": -0.22, "mean_absolute_difference_as_percent_of_the_mean_size": 10.3, "mean_absolute_difference_in_changes_between_members_as_percent_of_their_mean_size": 5.9}}}, {"quantity": "the largest rise on the whole way from the reactants to the products, any desorption included, in eV", "methods_and_checks": ["Plane-wave PAW DFT on slabs in the DFT code, with no zero-point terms. A learned potential proposed the structures, r²SCAN+rVV10 converged them, and any other method is a single point on those. This sort of step missed our check against measurements. Against 6 measured barriers to the desorption of H₂ from Si, Ge and diamond, and of HCl and HBr from Ge, with zero-point terms added and the lowest of our mechanisms for each, r²SCAN+rVV10 was off by 0.33 eV on average (15% of their mean size), and too high in 4. On the same structures the error was 0.34 eV (15%) in HSE06-D3(BJ), 0.43 eV (19%) in rev-vdW-DF2, 0.49 eV (21%) in RPBE. Of 8 differences over 0.3 eV between those cases, r²SCAN+rVV10 had the right sign in 8, and was off by 0.63 eV (39%) on average. Most of the references rest on desorption peaks with an assumed prefactor, and are uncertain by about 15%. The largest misses, on diamond, are each for one mechanism. RPBE has no dispersion term, so can put a state that dispersion binds, as it does a large adsorbed molecule, far too high. The methods' agreement is therefore also counted without it."], "members": [{"member": "Cl* + H* → HCl(g), at neighbouring atoms of two dimers in one row (Si–Cl and Si–H)", "note": "Its own record lists a doubt.", "r²SCAN+rVV10": 2.65, "HSE06-D3(BJ)": 2.54, "rev-vdW-DF2": 2.4, "RPBE": 2.08}, {"member": "H* + H* → H₂(g), at neighbouring atoms of two dimers in one row (Si–H and Si–H)", "r²SCAN+rVV10": 1.97, "HSE06-D3(BJ)": 1.9, "rev-vdW-DF2": 1.75, "RPBE": 1.76}], "agreement": {"margin": 0.03, "all methods but RPBE": {"on_each_member's_sign": {"agree": 2, "disagree": 0}, "on_each_pair's_order": {"agree": 1, "disagree": 0}}, "all methods": {"on_each_member's_sign": {"agree": 2, "disagree": 0}, "on_each_pair's_order": {"agree": 1, "disagree": 0}}, "HSE06-D3(BJ) against r²SCAN+rVV10": {"on_each_member's_sign": {"agree": 2, "disagree": 0}, "on_each_pair's_order": {"agree": 1, "disagree": 0}, "mean_difference": -0.09, "mean_absolute_difference_as_percent_of_the_mean_size": 3.9, "mean_absolute_difference_in_changes_between_members_as_percent_of_their_mean_size": 5.9}, "rev-vdW-DF2 against r²SCAN+rVV10": {"on_each_member's_sign": {"agree": 2, "disagree": 0}, "on_each_pair's_order": {"agree": 1, "disagree": 0}, "mean_difference": -0.235, "mean_absolute_difference_as_percent_of_the_mean_size": 10.2, "mean_absolute_difference_in_changes_between_members_as_percent_of_their_mean_size": 4.4}, "RPBE against r²SCAN+rVV10": {"on_each_member's_sign": {"agree": 2, "disagree": 0}, "on_each_pair's_order": {"agree": 1, "disagree": 0}, "mean_difference": -0.39, "mean_absolute_difference_as_percent_of_the_mean_size": 16.9, "mean_absolute_difference_in_changes_between_members_as_percent_of_their_mean_size": 52.9}}}, {"quantity": "the reaction energy, in eV", "methods_and_checks": ["Plane-wave PAW DFT on slabs in the DFT code, with no zero-point terms. A learned potential proposed the structures, r²SCAN+rVV10 converged them, and any other method is a single point on those. This sort of step missed our check against measurements. Against 6 measured barriers to the desorption of H₂ from Si, Ge and diamond, and of HCl and HBr from Ge, with zero-point terms added and the lowest of our mechanisms for each, r²SCAN+rVV10 was off by 0.33 eV on average (15% of their mean size), and too high in 4. On the same structures the error was 0.34 eV (15%) in HSE06-D3(BJ), 0.43 eV (19%) in rev-vdW-DF2, 0.49 eV (21%) in RPBE. Of 8 differences over 0.3 eV between those cases, r²SCAN+rVV10 had the right sign in 8, and was off by 0.63 eV (39%) on average. Most of the references rest on desorption peaks with an assumed prefactor, and are uncertain by about 15%. The largest misses, on diamond, are each for one mechanism. RPBE has no dispersion term, so can put a state that dispersion binds, as it does a large adsorbed molecule, far too high. The methods' agreement is therefore also counted without it."], "members": [{"member": "Cl* + H* → HCl(g), at neighbouring atoms of two dimers in one row (Si–Cl and Si–H)", "note": "Its own record lists a doubt.", "r²SCAN+rVV10": 2.65, "HSE06-D3(BJ)": 2.54, "rev-vdW-DF2": 2.4, "RPBE": 2.04}, {"member": "H* + H* → H₂(g), at neighbouring atoms of two dimers in one row (Si–H and Si–H)", "r²SCAN+rVV10": 1.78, "HSE06-D3(BJ)": 1.69, "rev-vdW-DF2": 1.51, "RPBE": 1.35}], "agreement": {"margin": 0.03, "all methods but RPBE": {"on_each_member's_sign": {"agree": 2, "disagree": 0}, "on_each_pair's_order": {"agree": 1, "disagree": 0}}, "all methods": {"on_each_member's_sign": {"agree": 2, "disagree": 0}, "on_each_pair's_order": {"agree": 1, "disagree": 0}}, "HSE06-D3(BJ) against r²SCAN+rVV10": {"on_each_member's_sign": {"agree": 2, "disagree": 0}, "on_each_pair's_order": {"agree": 1, "disagree": 0}, "mean_difference": -0.1, "mean_absolute_difference_as_percent_of_the_mean_size": 4.5, "mean_absolute_difference_in_changes_between_members_as_percent_of_their_mean_size": 2.3}, "rev-vdW-DF2 against r²SCAN+rVV10": {"on_each_member's_sign": {"agree": 2, "disagree": 0}, "on_each_pair's_order": {"agree": 1, "disagree": 0}, "mean_difference": -0.26, "mean_absolute_difference_as_percent_of_the_mean_size": 11.7, "mean_absolute_difference_in_changes_between_members_as_percent_of_their_mean_size": 2.3}, "RPBE against r²SCAN+rVV10": {"on_each_member's_sign": {"agree": 2, "disagree": 0}, "on_each_pair's_order": {"agree": 1, "disagree": 0}, "mean_difference": -0.52, "mean_absolute_difference_as_percent_of_the_mean_size": 23.5, "mean_absolute_difference_in_changes_between_members_as_percent_of_their_mean_size": 20.7}}}]}